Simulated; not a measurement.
{"fragment": "Hf(NH3)F4", "formula": "HfH3NF4", "face": "HfN(100)", "about": "Part of a network of reactions for the thermal atomic layer deposition of HfN on itself. The slab was cut from the crystal at rev-vdW-DF2's lattice (a = 4.529 Å), and is 6.9 Å thick, with its lowest 50% of atoms held and Hf and N outermost. In rev-vdW-DF2 it had the lowest surface energy of 6 endings with the film's own formula, of 6 low-index faces that aren't polar, each in its smallest cell. In rev-vdW-DF2's tests of this slab with Cl, CO and an adatom, a finer k-mesh than the energies' moved an energy of adsorption by up to 0.02 eV (1.1%), a wider cell (where the site was the same) by 0.01 eV (0.6%), and more held layers by 0.07 eV (3.0%), where the percentages are of those energies' mean size. Its low work function can bring the program's warning of density in the vacuum, but 7.5 Å more vacuum moved the energies of NH₃, NH₂ and Br by at most 0.001 eV (0.1% of their binding). Vibrations are taken on a rigid slab, so by the reduced mass the stretch of a bond to one of its N, other than H's, can be a quarter or more too low.", "method": "Plane-wave PAW DFT. rev-vdW-DF2 made the structures and vibrations, from starts that learned potentials proposed, and r²SCAN+rVV10, optB88-vdW and RPBE are single points on those structures. optB88-vdW is close kin to rev-vdW-DF2, so their agreement shows little, and RPBE has no dispersion, so it binds large fragments too weakly. A star marks what is adsorbed. Each fragment is alone in its cell on a clean face, where a film that grows is crowded and rough. Energies are electronic, with no zero-point energy unless they say so. The slab is Hf40N40, with its lowest 40 atoms held, in a cell of 1.03 nm² by 25 Å, with a dipole correction. Its k-mesh is 2×2 shifted for structures and 3×3 for energies, which are extrapolated from a Gaussian smearing of 0.2 eV. Each energy had a search for lower electronic states. rev-vdW-DF2's also tested for a magnet, and the other methods have spin only where it found one. Free molecules and solids were relaxed in rev-vdW-DF2 too, in cells and meshes of their own, and each method has one cutoff for them and the slab. Atoms count as bonded within 1.22 times the sum of their covalent radii plus 0.1 Å, and hollows of different stacking aren't told apart. Wavenumbers are with the slab held still, so by the reduced mass the stretch of a bond to one of its atoms is too low, by up to about half where that atom is much the lighter.", "search": "The learned potential PET-MAD relaxed 112 starts, which were made by docking it at random sites. It then tried 96 changes to the lowest. Another learned potential relaxed 144 more starts. DFT relaxed 2 of the proposed structures.", "known_errors": ["Against 9 binding energies of H, O and small molecules on Ru, Rh and Ir, derived from measurements, the mean absolute error was 0.33 eV (29% of the mean size) in rev-vdW-DF2, 0.49 (43%) in r²SCAN+rVV10, 0.33 (29%) in optB88-vdW and 0.29 (25%) in RPBE. In rev-vdW-DF2, all of them were too strong. RPBE's error is mostly that of NH₃ and two alkanes, which it binds too weakly or not at all. In rev-vdW-DF2, 7 differences between them of over 0.2 eV (0.61 on average) were 25% off, and 100% had the right sign. So rev-vdW-DF2 missed our pass mark (0.2 eV and 25%, with differences under 50% off and 85% right in sign). Trends between faces are barely tested. No measured case had a halogen, a precursor or a large ligand, or was on Mo or a compound.", "In all 26 whole reactions that were checked against tabulated enthalpies (of metal halides, carbonyls and RuO₄), all four methods put the way from the gaseous precursor to the film too far uphill, by a mean 1.6 to 1.9 eV a molecule (47% to 57% of the mean size). Their spread doesn't show this error, and how it's shared among the steps is unknown.", "A random 75 early fragments were searched again, about three times as hard and from another seed. In rev-vdW-DF2 that found a state over 0.1 eV lower (3% of a mean formation energy) in 6 of them, by at most 0.8 eV. The larger ones among them had had about 50 to 65 starts on PET-MAD, where later ones have 112."], "formation_energy_eV": {"reaction": "Hf(solid) + 4 HF(g) + NH3(g) → Hf(NH3)F4* + 2 H2(g)", "rev-vdW-DF2": -10.83, "r²SCAN+rVV10": -11.84, "optB88-vdW": -11.38, "RPBE": -9.18, "range": "2.66 eV, 25% of their mean size (1.01 eV without RPBE)", "signs": "agree"}, "in_rev-vdW-DF2": {"bonded": "Hf to 4 Hf and 1 N; F to 1 Hf (×4)", "bonds_to_the_slab_Å": {"Hf1–N(s)": [2.07], "Hf1–Hf(s)": [3.18, 3.18, 3.18, 3.18], "F2–Hf(s)": [2.28], "F3–Hf(s)": [2.28], "F4–Hf(s)": [2.28], "F5–Hf(s)": [2.28]}, "own_bonds_Å": {"Hf1–F2": 2.07, "Hf1–F3": 2.07, "Hf1–F4": 2.07, "Hf1–F5": 2.07, "Hf1–N6": 2.4, "N6–H7": 1.02, "N6–H8": 1.02, "N6–H9": 1.02}, "bader_charge_e": -0.67, "bader_charges_e": {"Hf1": 2.4, "F2": -0.78, "F3": -0.78, "F4": -0.78, "F5": -0.78, "N6": -1.07, "H7": 0.38, "H8": 0.38, "H9": 0.38}, "work_function_eV": {"clean": 2.87, "with_it": 1.85}, "d_band_centre_of_the_bonded_atoms_when_clean_eV": 1.44, "largest_move_of_a_slab_atom_Å": 0.11, "wavenumbers_cm-1": "11 49 50 72 72 129 157 157 165 201 241 241 254 288 311 423 427 427 442 527 528 1164 1598 1604 3328 3437 3444", "poses_and_their_eV_above_it_on_the_structures_mesh": [["Hf to 4 Hf and 1 N; F to 1 Hf (×4)", 0.0], ["Hf to 4 Hf and 1 N; F to 1 Hf (×3)", 0.46]], "structure_Å": "Hf1 0.00 0.00 2.08; F2 -0.92 -1.85 2.19; F3 0.92 1.85 2.19; F4 -1.85 0.92 2.19; F5 1.85 -0.92 2.19; N6 -0.05 -0.02 4.48; H7 -0.78 0.61 4.84; H8 -0.27 -0.96 4.83; H9 0.83 0.27 4.90; Hf(s) 1.04 2.09 -0.07; Hf(s) 2.09 -1.04 -0.07; Hf(s) -2.09 1.05 -0.07; Hf(s) -1.04 -2.09 -0.07; N(s) 0.00 0.00 0.01"}, "run_times": ["a search for a fragment's poses with the learned potential PET-MAD (89 atoms): 747 s on 16 vCPUs (Intel Xeon).", "relaxations with a learned potential, and not DFT (89 atoms): 36 s on one shared H100.", "rev-vdW-DF2 relaxation of a slab, 3 runs (80 to 89 atoms): 41 to 343 s each on 16 vCPUs (AMD EPYC).", "rev-vdW-DF2 single point on a slab, with a search for lower electronic states, 3 runs (80 to 89 atoms): 50 to 877 s each on 16 vCPUs (AMD EPYC, Intel Xeon).", "r²SCAN+rVV10 single point on a slab, with a search for lower electronic states, 2 runs (80 to 89 atoms): 185 to 764 s each on 16 vCPUs (AMD EPYC, Intel Xeon).", "optB88-vdW single point on a slab, with a search for lower electronic states, 2 runs (80 to 89 atoms): 68 to 228 s each on 16 vCPUs (AMD EPYC, Intel Xeon).", "RPBE single point on a slab, with a search for lower electronic states, 2 runs (80 to 89 atoms): 60 to 72 s each on 16 vCPUs (AMD EPYC).", "rev-vdW-DF2 force constants of an adsorbate by finite differences in the DFT code, 2 runs (89 atoms): 629 to 1,008 s each on 16 vCPUs (AMD EPYC, Intel Xeon)."]}